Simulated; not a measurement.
{"formula": "CuCrSnTe4", "space_group": "Imma", "property": "altermagnetism and spin splitting", "method": {"name": "r²SCAN+rVV10", "program": "dft", "known_error": "Its classing of a given order agreed with a second analysis for all 137 antiferromagnets in our tests, so it is as sure as the calculated order and structure."}, "notes": ["The values leave out spin–orbit coupling.", "The remaining notes are on the crystal's structure and ground state.", "r²SCAN+rVV10 can give a metal moments that are too large, or that the real one lacks, and can choose the wrong order."], "structure": {"cell": {"a": 8.113, "b": 8.165, "c": 11.554}, "sites": [["Cu", "4e", 0, 0.25, 0.6303], ["Cr", "4c", 0.25, 0.25, 0.25], ["Sn", "4a", 0, 0, 0], ["Te", "8h", 0, 0.0185, 0.2528], ["Te", "8i", 0.2419, 0.25, 0.4874]], "relaxed_in": "r²SCAN+rVV10", "starting_structure": "a calculated one, made by putting other elements into a structure from the Materials Project or the Crystallography Open Database and relaxing it with the learned potential PET-OMat"}, "values": {"is_altermagnet": false, "largest_spin_moment_within_a_sphere_μB": 3.13, "best_other_order_less_best_altermagnet_meV_per_magnetic_atom": -31}, "ground_state": {"method": "r²SCAN+rVV10", "program": "dft", "energy_above_hull_meV_per_atom": 25, "magnetic_order": "antiferromagnetic"}, "notes_on_the_results": {"notes": ["In the calculated order, spins are parallel out to 4.06 Å, and opposed in half of the Cr–Cr pairs at 7.07 Å and in none at 8.11 Å. The real crystal's pattern can be another.", "It isn't an altermagnet, since a translation takes one spin's atoms to the other's, which makes the two spins' bands the same at every k-point. Of the orders that were searched, the best altermagnet lies 31 meV per Cr higher. That compares the best order of each sort on the structure and k-points of the search's rougher runs, and so leaves out what each gains by relaxing.", "The remaining notes are on the crystal's structure and ground state.", "Spin–orbit coupling takes the ground state's density of states at the Fermi level from 0.22 to 0.15 per eV per atom."]}}